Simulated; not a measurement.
{"formula": "HfTiZn", "space_group": "I4mm", "property": "relaxed structure and formation energy", "method": {"name": "r²SCAN", "program": "dft", "known_error": "On alloys and other crystals with few anions or none in our tests, it missed measured formation enthalpies by 0.05 eV per atom and volumes by 1.5% on average. Its competing phases and elements may have used any of our builds. Put on one zero, their energies agreed within 0.13 meV per atom in nine of ten, but about one magnetic run in fifty ended in another state."}, "notes": ["A learned potential took the relaxation's first steps, and DFT finished it. No distortion of lower symmetry was looked for, except any that an order of spins or orbitals brings, so the crystal may be unstable against one.", "The values with spin–orbit coupling rest on a further run, with no atom moved. All the others leave it out.", "The hull is built from a list of measured and predicted phases of these elements, in the same method. Most of those were relaxed by a learned potential and then loosely by DFT, which in a few left the potential's cell as it was.", "In our tests the cohesive energies of 22 transition metals missed by 0.4 eV per atom on average, and a compound carries its elements' errors in proportion.", "The states at the Fermi level are averaged over about 0.1 eV.", "The formation energy is relative to hcp Hf, ω-Ti (lower in r²SCAN than its usual form) and hcp Zn."], "values": {"formation_energy_eV_per_atom": -0.176, "energy_above_hull_meV_per_atom": 15, "cohesive_energy_eV_per_atom": 4.35, "band_gap_eV": 0.0, "states_at_fermi_level_per_eV_per_atom": 0.82, "unenhanced_sommerfeld_coefficient_mJ_per_K2_per_mol_of_atoms": 1.94, "density_g_per_cm3": 9.07, "volume_Å3_per_atom": 17.81, "magnetic_order": "none", "formation_energy_with_spin_orbit_eV_per_atom": -0.179, "band_gap_with_spin_orbit_eV": 0.0, "states_at_fermi_level_with_spin_orbit_per_eV_per_atom": 0.8, "dimensions_of_bonding": 3, "is_polar": true, "nearest_neighbours_Å": {"Ti–Zn": 2.74, "Hf–Zn": 2.91}, "neighbours": {"Hf": "4 Zn at 2.91 Å, 5 Ti (4 at 2.94 and 1 at 3.47 Å) and 4 Hf at 3.15 Å", "Ti": "4 Zn at 2.74 Å, 5 Hf (4 at 2.94 and 1 at 3.47 Å) and 4 Ti at 3.15 Å", "Zn": "4 Ti at 2.74 Å, 4 Hf at 2.91 Å and 4 Zn at 3.15 Å"}, "lowest_mixture_of_other_formulas": [{"formula": "Hf2Zn", "space_group": "I4/mmm", "share_of_atoms": 0.5, "formation_energy_eV_per_atom": -0.202, "structure_is_from": "the Materials Project"}, {"formula": "Ti2Zn", "space_group": "I4/mmm", "share_of_atoms": 0.5, "formation_energy_eV_per_atom": -0.18, "structure_is_from": "the Materials Project"}], "energy_above_that_mixture_meV_per_atom": 15}, "structure": {"cell": {"a": 3.145, "c": 10.804}, "sites": [["Hf", "2a", 0, 0, 0], ["Ti", "2a", 0, 0, 0.3213], ["Zn", "2a", 0, 0, 0.6731]], "relaxed_in": "r²SCAN", "before_relaxation": {"source": "a calculated one from the Open Quantum Materials Database", "space_group": "I4mm", "cell": {"a": 3.152, "c": 10.842}, "sites": [["Hf", "2a", 0, 0, 0], ["Ti", "2a", 0, 0, 0.3234], ["Zn", "2a", 0, 0, 0.6744]]}}, "notes_on_the_results": {"notes": ["Another structure of this formula, one from OQMD in space group P4/nmm, lies 6 meV per atom below the crystal. That structure has a formation energy of −0.182 eV per atom and 17.8 Å³ per atom, and is listed with 6 atoms in its primitive cell. On its own mesh of k-points, that structure's gap is zero in r²SCAN.", "No lower state came from starting with parallel or opposed spins."]}, "run_times": {"relaxation_and_ground_state": ["The learned potential PET-MAD, first guess at the structure, which DFT may not use (3 atoms): 13 s on 4 vCPUs (Intel Xeon).", "r²SCAN single point, 13 runs: from 5 s (3 atoms, 576 k-points, spin-polarised, light settings) to 26 s (6 atoms, 288 k-points, spin-polarised, light settings) on 4 vCPUs (AMD EPYC), summing to 2.7 min.", "r²SCAN relaxation (3 atoms, 800 k-points, 6 steps): 12 s on 4 vCPUs (AMD EPYC).", "r²SCAN relaxation (3 atoms, 3,969 k-points, 4 steps): 11 s on 16 vCPUs (AMD EPYC).", "r²SCAN single point with band energies (3 atoms, 800 k-points, bands at 346 k-points): 12 s on 4 vCPUs (AMD EPYC).", "r²SCAN single point with density of states (3 atoms, 3,087 k-points): 17 s on 4 vCPUs (AMD EPYC).", "r²SCAN+SOC single point with density of states (3 atoms, 3,087 k-points): 18 s on 16 vCPUs (AMD EPYC).", "Together these used 22 vCPU-minutes."]}}